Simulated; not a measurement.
{"formula": "SrPd6Pt6", "space_group": "Immm", "property": "orbital make-up of the electronic states", "method": {"name": "r²SCAN, with Löwdin's projections of the states", "program": "our DFT code", "known_error": "In our tests on 61 crystals, our DFT code and VASP agreed within 0.05 eV on a centre and 1 point on a share nine times in ten, but another choice of orbitals often changes a share by 10 to 60% of itself, and typically moves a centre by 0.1 eV, or by 0.3 for an early metal's d and 0.7 for a metal's p."}, "notes": ["Our DFT code projects the states on free atoms' orbitals, made orthogonal by Löwdin's method, and our own script averages over energy, so counts and shares are approximate.", "A shell's centre is the mean energy of the middle 80% of its filled states, over all its element's atoms, and its marks are the means around their 10% and 90% points. Its count includes its share of the bonds, so a formally empty shell has one too.", "Energies are from the Fermi level, and states are counted down to −12 eV. A shell may have gaps between its marks, so its centre is a mean and needn't be a level. Weight in a distant band can pull a mark far out, and the centre too.", "Densities of states are of both spins, and are converged to about 5%, except beside narrow peaks and in dips. Those at the Fermi level are averaged over about 0.1 eV, so beside a steep edge they take in its tail.", "The rest of the states lies in shells that aren't named, such as most elements' outer s, or in no orbital, as between the atoms. Most metals' empty p shells aren't projected on, so their neighbours' counts and shares take in part of that weight.", "The empty d shell of Sr is projected on for the shares, and not for the counts.", "The d shell of Sr is wide enough to take in part of the neighbours' states, so its weight at the Fermi level can be too high.", "These states are calculated without spin–orbit coupling, which would split Pt 5d."], "values": {"filled_shells": {"Pd 4d": {"electrons_per_atom": 9.3, "centre_eV": -2.35, "lower_mark_eV": -4.6, "upper_mark_eV": -0.6}, "Pt 5d": {"electrons_per_atom": 9.0, "centre_eV": -3.26, "lower_mark_eV": -5.6, "upper_mark_eV": -0.7}}, "states_at_the_fermi_level_per_eV_per_atom": 1.15, "mean_states_per_eV_per_atom_in_ranges_from_the_fermi_level": {"−1.5 to 0 eV": 1.65, "−0.3 to 0 eV": 1.13, "0 to 0.3 eV": 0.98, "0 to 1.5 eV": 0.47}, "shares_at_the_fermi_level_percent": {"Pt 5d": 48, "Pd 4d": 43, "Sr 4d": 1, "the rest": 8}, "states_at_the_fermi_level_per_eV_per_atom_of_its_element": {"Sr 4d": 0.15, "Pd 4d": 1.08, "Pt 5d": 1.21}}, "structure": {"cell": {"a": 5.31, "b": 9.043, "c": 9.118}, "sites": [["Sr", "2a", 0, 0, 0], ["Pd", "4g", 0, 0.3503, 0], ["Pd", "4i", 0, 0, 0.3502], ["Pd", "4j", 0.5, 0, 0.2064], ["Pt", "4h", 0, 0.2687, 0.5], ["Pt", "8k", 0.25, 0.25, 0.25]], "relaxed_in": "r²SCAN", "starting_structure": "a calculated one from the Alexandria database"}, "ground_state": {"method": "r²SCAN", "program": "our DFT code", "energy_above_hull_meV_per_atom": 43, "magnetic_order": "none"}, "notes_on_the_results": {"notes": ["Within 1.5 eV of the Fermi level the density of states, per eV and atom and averaged over about 0.1 eV, is highest (2.19) at −0.65 eV. Within 1.5 eV of the Fermi level it is lowest (0.24) at the upper end of that range."]}, "run_times": {"this_property": ["Our DFT code, r²SCAN single point with density of states, 2 runs (13 atoms, 8×8×8 k-mesh, 14×14×14 k-mesh for the density of states): 76 to 91 s each on 16 vCPUs (AMD EPYC).", "Of these, the runs added for the analysis of the shells (methods run: r²SCAN) used 20 vCPU-minutes.", "Of these, the runs added for the analysis of the Fermi level (methods run: r²SCAN) used 24 vCPU-minutes.", "A calculation may also rest on runs that weren't added for it."]}}